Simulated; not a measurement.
{"title": "The residual resistivity of Mo (bcc) with Sn on sites of Mo, 6.0 for each 100 of all its sites", "composition, at.%": {"Mo": 94.0, "Sn": 6.0}, "the perfect crystal": "Mo (bcc), Im-3m (229)", "series": ["The residual resistivity of Mo (bcc) with Sn on sites of Mo", "The residual resistivity of Mo (bcc) with defects, about 6 for each 100 of all the crystal's sites", "The residual resistivity of metals with Sn on sites of the host, about 6 for each 100 of all the crystal's sites"], "method": "The Kubo–Greenwood formula, summed by our own script on the levels and velocities of plane-wave PAW DFT in VASP 6.6.1, in r²SCAN, PBEsol and LDA, all on structures that PBEsol relaxed at 400 eV on 2×2×2 k-points. Each method has one self-consistent run on each cell, on 8 other inequivalent k-points, at 400 eV, with a Gaussian smearing of 0.1 eV and the PBE PAW datasets Mo and Sn. The runs have no spin, and no moments were tried. A periodic cell conducts perfectly by itself, so each one's conductivity, as a mean over directions, was summed with an added scattering rate η of 0.1 to 0.5 eV (a Lorentzian's half width), and fitted to 1/(ρ + aη) + cη. The result is the cells' mean ρ, and the extrapolation is our own. The atoms are at rest, so it leaves out phonons, as well as grain boundaries, surfaces, spin–orbit coupling and localisation beyond the cell.", "structures found by": "Three supercells of different shapes each had 200 Mo sites. In each, 12 random Mo atoms were replaced by Sn. Each cell was shaken and relaxed on the learned potential PET-MAD, and PBEsol then relaxed its atoms and its cell. The disorder is frozen in, and wasn't annealed. We didn't calculate whether the crystal would hold so much, or would hold it in this form, so a real film may instead have other defects, clusters or a second phase.", "our tests": "We compared about 680 of our results with about 3 defects for each 100 sites, in PBEsol, with the dilute limit by another method and program, which they needn't match exactly. In hosts with ample carriers, about 530 defects with no spin gave a median of 0.99 times that limit, with four fifths between 0.78 and 1.22 times, and all between 0.3 and 2.5. Another 70 weak scatterers, whose limit is under 5 µΩ·cm, gave 0.8 to 2.3 times, and 34 that were run with spin 0.2 to 1.9. In semimetals and other hosts with few carriers, 46 gave 0.1 to 3.3 times. That leaves out the cases that we call unresolved and ten whose guests lay in another place, and no larger amount was compared. The functionals share these errors, so their spread is no bound on them.", "lab check": "This method narrowly passed its lab check on crystals. r²SCAN (or PBEsol, for three with moments) was off by a factor of 1.32 on average, where our limit for passing is 1.35, against the measured residual resistivities of 21 crystals with 2 to 26% of vacancies or solutes. It gave 0.6 to 1.3 times the measured value, but 3.5 times for one nitride whose perfect crystal is unstable. It put in the right order all ten pairs that differ only in amount, and whose measured values differ by over 20%. None had interstitials or exchanged atoms, and none was of NiAl, TiN, Ru, Mo, Rh or Ir.", "results": {"r²SCAN": {"the residual resistivity, in µΩ·cm": 48.8, "the same from each cell alone, µΩ·cm": [48.4, 46.9, 51.0], "the same from η of 0.2 to 0.6 eV, µΩ·cm": 51.0, "the same for the perfect crystal, which should give zero, µΩ·cm": 0.1, "states at the Fermi level, per eV and atom": 0.53, "the perfect crystal's states there": 0.52}, "PBEsol": {"the residual resistivity, in µΩ·cm": 47.1, "the same from each cell alone, µΩ·cm": [46.4, 46.2, 48.6], "the same from η of 0.2 to 0.6 eV, µΩ·cm": 49.2, "the same for the perfect crystal, which should give zero, µΩ·cm": 0.1, "states at the Fermi level, per eV and atom": 0.57, "the perfect crystal's states there": 0.57}, "LDA": {"the residual resistivity, in µΩ·cm": 46.7, "the same from each cell alone, µΩ·cm": [46.2, 45.9, 48.0], "the same from η of 0.2 to 0.6 eV, µΩ·cm": 48.8, "the same for the perfect crystal, which should give zero, µΩ·cm": 0.1, "states at the Fermi level, per eV and atom": 0.57, "the perfect crystal's states there": 0.57}}, "the methods' range, as % of their mean": 4, "the resistivity over the number of defects for each 100 of all the sites, µΩ·cm": {"r²SCAN": 8.1, "PBEsol": 7.9, "LDA": 7.8}, "each element's rough share of the states at the Fermi level within the atoms' spheres, in r²SCAN, %": {"Mo": 98, "Sn": 2}, "the relaxed cells, in PBEsol": {"density, g/cm³": 10.5, "the perfect crystal's density, g/cm³": 10.5, "swelling over the perfect crystal with as many sites, % by volume (unsure by 0.5 points or more)": 1.6, "the largest principal strain of any cell against the perfect crystal, at equal volumes, % (unsure by up to 2 points)": 0.2, "rms move of the atoms from their sites, Å": 0.06, "shortest and typical distance from an atom of the first element to the nearest of the second, Å": {"Sn–Sn": [2.87, 3.3], "Sn–Mo": [2.69, 2.75], "Mo–Mo": [2.56, 2.65]}}, "the first cell": {"vectors, Å": [[-3.142, -6.282, -12.553], [3.139, -12.551, 6.271], [-14.123, -1.568, 4.702]], "atoms, Å": [["Mo", -9.42, -18.82, -3.15], ["Mo", -7.83, -17.28, -4.69], ["Mo", -6.29, -15.69, -6.27], ["Mo", -6.34, -18.87, -3.1], ["Mo", -3.1, -15.66, -6.33], ["Mo", -1.53, -14.08, -7.78], ["Mo", -1.58, -17.29, -4.71], ["Mo", -14.1, -14.11, -4.71], ["Mo", -12.54, -12.62, -6.25], ["Mo", -14.11, -17.26, -1.57], ["Mo", -12.55, -15.67, -3.13], ["Mo", -10.99, -14.11, -4.7], ["Mo", -9.47, -12.51, -6.24], ["Mo", -7.86, -10.99, -7.83], ["Mo", -6.32, -9.38, -9.38], ["Mo", -4.71, -7.87, -10.97], ["Mo", -12.58, -18.82, -0.02], ["Mo", -11.0, -17.28, -1.58], ["Mo", -9.42, -15.7, -3.14], ["Mo", -7.86, -14.12, -4.73], ["Mo", -6.25, -12.5, -6.22], ["Mo", -4.7, -10.96, -7.85], ["Mo", -3.1, -9.38, -9.34], ["Mo", -7.86, -17.26, -1.55], ["Mo", -6.33, -15.66, -3.11], ["Mo", -4.72, -14.15, -4.7], ["Mo", -3.13, -12.54, -6.27], ["Mo", -1.56, -10.98, -7.82], ["Mo", -4.72, -17.28, -1.61], ["Mo", -3.16, -15.71, -3.17], ["Mo", -1.57, -14.12, -4.7], ["Mo", 0.05, -15.75, -3.2], ["Mo", -15.72, -9.36, -6.23], ["Mo", -14.12, -7.86, -7.84], ["Mo", -14.1, -10.98, -4.72], ["Mo", -12.51, -9.4, -6.23], ["Mo", -10.98, -7.85, -7.86], ["Mo", -14.12, -14.12, -1.58], ["Mo", -12.56, -12.55, -3.14], ["Mo", -10.97, -10.97, -4.71], ["Mo", -9.41, -9.41, -6.27], ["Mo", -7.84, -7.87, -7.83], ["Mo", -6.24, -6.33, -9.37], ["Mo", -12.55, -15.7, -0.02], ["Mo", -10.99, -14.14, -1.59], ["Mo", -9.42, -12.58, -3.14], ["Mo", -7.85, -10.97, -4.7], ["Mo", -6.29, -9.4, -6.28], ["Mo", -4.71, -7.83, -7.83], ["Mo", -3.13, -6.28, -9.42], ["Mo", -10.97, -17.25, 1.56], ["Mo", -9.46, -15.64, -0.05], ["Mo", -7.84, -14.13, -1.6], ["Mo", -6.29, -12.55, -3.14], ["Mo", -4.71, -11.0, -4.72], ["Mo", -3.14, -9.42, -6.25], ["Mo", -1.57, -7.85, -7.83], ["Mo", -6.25, -15.65, -0.04], ["Mo", -4.7, -14.12, -1.57], ["Mo", -3.19, -12.5, -3.19], ["Mo", -1.58, -10.98, -4.73], ["Mo", -3.18, -15.74, 0.04], ["Mo", 0.04, -12.52, -3.19], ["Mo", 0.03, -15.74, 0.02], ["Mo", -14.13, -7.84, -4.69], ["Mo", -12.61, -6.31, -6.32], ["Mo", -14.14, -10.99, -1.59], ["Mo", -12.58, -9.42, -3.13], ["Mo", -10.98, -7.84, -4.73], ["Mo", -9.38, -6.32, -6.29], ["Mo", -12.57, -12.57, -0.02], ["Mo", -11.02, -11.05, -1.63], ["Mo", -9.43, -9.45, -3.14], ["Mo", -7.84, -7.85, -4.73], ["Mo", -6.27, -6.29, -6.26], ["Mo", -4.71, -4.7, -7.84], ["Mo", -12.53, -15.73, 3.09], ["Mo", -10.98, -14.12, 1.54], ["Mo", -9.43, -12.54, 0.0], ["Mo", -7.8, -11.04, -1.61], ["Mo", -6.27, -9.41, -3.16], ["Mo", -4.72, -7.86, -4.71], ["Mo", -3.14, -6.29, -6.29], ["Mo", -9.46, -15.66, 3.15], ["Mo", -7.85, -14.15, 1.55], ["Mo", -6.28, -12.57, -0.01], ["Mo", -4.72, -10.98, -1.58], ["Mo", -3.14, -9.4, -3.13], ["Mo", -1.57, -7.87, -4.73], ["Mo", -6.23, -15.64, 3.15], ["Mo", -4.72, -14.11, 1.57], ["Mo", -3.19, -12.51, 0.02], ["Mo", -1.61, -10.92, -1.62], ["Mo", -14.12, -10.97, 1.56], ["Mo", -1.61, -14.15, 1.59], ["Mo", 1.61, -14.16, 1.6], ["Mo", -15.7, -6.3, -3.13], ["Mo", -14.14, -7.85, -1.58], ["Mo", -12.61, -6.32, -3.12], ["Mo", -12.55, -9.43, 0.0], ["Mo", -11.06, -7.86, -1.65], ["Mo", -9.38, -6.31, -3.08], ["Mo", -7.85, -4.71, -4.74], ["Mo", -12.52, -12.5, 3.08], ["Mo", -11.02, -11.04, 1.58], ["Mo", -7.76, -7.85, -1.64], ["Mo", -6.27, -6.27, -3.15], ["Mo", -4.73, -4.73, -4.72], ["Mo", -11.02, -14.16, 4.66], ["Mo", -9.4, -12.56, 3.15], ["Mo", -7.81, -11.06, 1.59], ["Mo", -6.28, -9.43, -0.02], ["Mo", -4.7, -7.86, -1.56], ["Mo", -3.19, -6.32, -3.19], ["Mo", -1.55, -4.73, -4.71], ["Mo", -9.42, -15.67, 6.26], ["Mo", -7.8, -14.14, 4.66], ["Mo", -6.27, -12.56, 3.12], ["Mo", -4.72, -10.99, 1.55], ["Mo", -3.17, -9.41, -0.02], ["Mo", -1.57, -7.84, -1.59], ["Mo", -4.69, -14.1, 4.7], ["Mo", -3.17, -12.57, 3.13], ["Mo", -1.66, -10.96, 1.58], ["Mo", 0.0, -9.44, 0.01], ["Mo", -1.58, -14.13, 4.69], ["Mo", -0.01, -12.53, 3.12], ["Mo", -12.43, -12.51, 6.29], ["Mo", -14.13, -4.72, -1.58], ["Mo", -14.1, -7.9, 1.5], ["Mo", -12.54, -6.25, -0.02], ["Mo", -11.03, -4.67, -1.62], ["Mo", -12.56, -9.42, 3.13], ["Mo", -11.05, -7.86, 1.63], ["Mo", -7.79, -4.66, -1.61], ["Mo", -6.27, -3.13, -3.13], ["Mo", -10.99, -10.91, 4.66], ["Mo", -9.43, -9.42, 3.11], ["Mo", -7.77, -7.85, 1.62], ["Mo", -6.3, -6.27, -0.02], ["Mo", -4.7, -4.7, -1.59], ["Mo", -3.19, -3.09, -3.18], ["Mo", -11.0, -14.16, 7.88], ["Mo", -7.81, -10.95, 4.66], ["Mo", -6.3, -9.46, 3.1], ["Mo", -4.7, -7.85, 1.57], ["Mo", -3.23, -6.34, -0.02], ["Mo", -7.8, -14.13, 7.87], ["Mo", -6.3, -12.57, 6.26], ["Mo", -4.71, -10.98, 4.69], ["Mo", -3.11, -9.45, 3.09], ["Mo", -1.6, -7.79, 1.53], ["Mo", 0.07, -6.36, -0.03], ["Mo", -3.19, -12.6, 6.23], ["Mo", -1.6, -11.03, 4.76], ["Mo", 0.05, -12.59, 6.22], ["Mo", 1.61, -11.03, 4.76], ["Mo", -14.09, -4.68, 1.49], ["Mo", -12.6, -6.33, 3.1], ["Mo", -11.01, -4.67, 1.6], ["Mo", -9.41, -3.15, 0.0], ["Mo", -12.51, -9.36, 6.23], ["Mo", -10.95, -7.82, 4.71], ["Mo", -9.39, -6.29, 3.08], ["Mo", -7.78, -4.66, 1.6], ["Mo", -6.29, -3.13, -0.01], ["Mo", -11.01, -10.94, 7.89], ["Mo", -9.41, -9.43, 6.25], ["Mo", -7.82, -7.84, 4.72], ["Mo", -6.31, -6.23, 3.1], ["Mo", -4.69, -4.68, 1.57], ["Mo", -3.22, -3.08, 0.0], ["Mo", -1.58, -1.59, -1.57], ["Mo", -9.41, -12.54, 9.41], ["Mo", -7.8, -10.93, 7.88], ["Mo", -6.33, -9.45, 6.32], ["Mo", -3.15, -6.26, 3.14], ["Mo", 0.07, -3.05, 0.0], ["Mo", -1.63, -7.8, 4.76], ["Mo", 0.05, -6.33, 3.18], ["Mo", -12.59, -3.1, 3.1], ["Mo", -12.6, -6.3, 6.33], ["Mo", -9.37, -3.08, 3.11], ["Mo", -7.85, -1.58, 1.57], ["Mo", -7.86, -4.7, 4.72], ["Mo", -6.28, -3.13, 3.14], ["Mo", -4.72, -1.55, 1.57], ["Mo", -14.12, -20.37, -1.56], ["Sn", -4.72, -17.3, -4.72], ["Sn", -7.85, -17.26, 1.56], ["Sn", -1.6, -14.16, -1.61], ["Sn", 0.05, -12.49, 0.05], ["Sn", -9.41, -9.45, -0.02], ["Sn", -9.41, -6.24, -0.01], ["Sn", -9.41, -12.54, 6.27], ["Sn", -1.57, -4.7, -1.61], ["Sn", 0.0, -9.4, 3.15], ["Sn", -4.73, -7.84, 4.71], ["Sn", -1.55, -4.7, 1.59], ["Sn", -10.99, -4.71, 4.7]]}, "run_times": ["relaxations with the learned potential PET-MAD, and not DFT, 4 runs (200 atoms): 27 to 41 s each on 4 vCPUs (AMD EPYC).", "PBEsol relaxation, in VASP, 8 runs (200 atoms): 303 to 1,933 s each on 32 vCPUs (AMD EPYC, Intel Xeon).", "r²SCAN single point with optical matrix elements, in VASP, 6 runs (200 atoms): 1,880 to 3,638 s each on 32 vCPUs (AMD EPYC, Intel Xeon).", "PBEsol single point with optical matrix elements, in VASP, 6 runs (200 atoms): 1,168 to 3,250 s each on 32 vCPUs (AMD EPYC).", "LDA single point with optical matrix elements, in VASP, 6 runs (200 atoms): 1,130 to 3,083 s each on 32 vCPUs (AMD EPYC, Intel Xeon)."]}